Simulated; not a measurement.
{"material": "amorphous Ge₅₀Sb₁₀Sn₁₀Te₃₀", "nominal_atomic_percent": {"Ge": 50.0, "Sb": 10.0, "Sn": 10.0, "Te": 30.0}, "how_its_cells_were_made": "A learned potential (a NEP) cooled 6 melts of about 100 atoms (starting temperature 1200 K) at 0.7 K/ps, under 0.3 GPa, and another, PET-MAD, annealed them. VASP, in r²SCAN+rVV10 without spin, then relaxed each glass's atoms and volume at 0 K. The melts were cooled under a load, which was chosen to bring six trial glasses near their measured densities. So fast a quench leaves more disorder than a real glass has, and the composition may really crystallise or unmix.", "cell": "Number 3 of 6. One cell's values scatter about the glass's.", "atoms_in_the_cell": {"Ge": 50, "Sb": 10, "Sn": 10, "Te": 30}, "structure": {"method": "A learned potential's quench, last relaxed in r²SCAN+rVV10 by our DFT code.", "cubic_cell_side_angstrom": 14.178, "positions_angstrom": {"Ge": [[3.32, 10.45, 3.94], [6.38, 4.91, 0.0], [9.13, 1.97, 0.87], [4.77, 8.56, 3.32], [9.66, 1.14, 4.75], [10.0, 0.49, 13.21], [7.0, 7.28, 0.61], [5.52, 9.16, 1.08], [12.1, 1.67, 9.77], [13.31, 3.25, 8.27], [0.76, 1.28, 6.98], [3.52, 6.46, 3.07], [5.67, 4.38, 11.8], [12.58, 9.96, 7.1], [8.71, 8.02, 13.07], [6.67, 12.54, 4.43], [8.49, 7.09, 2.53], [0.49, 5.81, 0.81], [1.06, 11.11, 11.86], [6.5, 13.2, 0.59], [7.47, 7.45, 10.99], [5.41, 3.26, 1.65], [7.28, 0.75, 4.29], [10.1, 5.72, 1.28], [7.59, 5.05, 10.42], [1.46, 3.45, 2.99], [13.77, 0.18, 10.84], [8.76, 4.17, 14.1], [1.4, 11.11, 7.81], [7.92, 1.19, 10.0], [9.79, 2.09, 6.99], [10.67, 2.26, 2.8], [7.55, 4.89, 7.98], [1.11, 5.91, 3.45], [6.93, 1.25, 1.85], [4.59, 12.4, 2.91], [5.15, 4.66, 3.67], [8.49, 11.11, 3.52], [8.19, 12.98, 12.89], [10.04, 1.85, 11.14], [4.34, 3.49, 5.7], [5.91, 1.65, 6.16], [1.96, 2.9, 5.41], [9.43, 4.14, 11.72], [3.23, 8.3, 9.54], [11.08, 7.06, 13.62], [7.52, 2.42, 7.86], [9.67, 7.99, 7.69], [7.19, 10.93, 1.45], [11.18, 13.32, 5.23]], "Sb": [[14.1, 5.05, 10.17], [4.9, 5.28, 7.7], [13.48, 8.18, 14.17], [7.54, 5.51, 4.48], [2.01, 1.26, 11.51], [6.67, 8.19, 5.12], [3.01, 2.19, 1.11], [11.55, 5.71, 11.37], [12.69, 14.06, 13.28], [3.48, 5.01, 10.3]], "Sn": [[13.34, 2.14, 2.26], [4.7, 13.99, 7.7], [3.36, 9.7, 13.74], [5.02, 8.19, 7.46], [12.89, 11.55, 2.05], [14.0, 7.87, 8.79], [0.99, 3.96, 12.78], [4.47, 13.62, 10.84], [9.69, 8.81, 4.52], [14.13, 8.51, 4.08]], "Te": [[12.36, 7.41, 6.15], [12.7, 11.13, 13.29], [9.13, 10.57, 13.81], [3.32, 10.96, 9.77], [1.55, 10.15, 1.96], [6.15, 11.68, 6.85], [10.87, 14.15, 8.16], [7.51, 9.08, 9.04], [2.38, 13.22, 6.31], [3.35, 0.53, 3.43], [0.45, 13.92, 1.18], [0.81, 8.4, 11.69], [6.17, 1.77, 11.97], [3.08, 6.52, 0.43], [2.73, 2.48, 9.12], [11.72, 8.9, 2.37], [11.42, 4.76, 3.31], [10.06, 10.68, 7.16], [13.49, 11.95, 9.86], [10.31, 12.86, 2.55], [12.57, 3.0, 13.56], [4.89, 7.75, 11.63], [11.24, 8.24, 9.99], [2.38, 9.02, 6.02], [4.17, 12.74, 13.71], [7.53, 12.71, 10.35], [13.61, 11.36, 5.01], [10.97, 4.35, 7.57], [0.86, 5.21, 6.09], [13.15, 1.01, 5.0]]}}, "density": {"method": "The volume that VASP's r²SCAN+rVV10 gave after the learned potential's quench.", "known_error": "It was about 4% under the measured density in 32 chalcogenide glasses and films.", "g_per_cm3": 5.75}, "thermal_conductivity": {"method": "Calculated by the harmonic theory of Allen and Feldman, in r²SCAN+rVV10 without spin, by our plane-wave PAW DFT code. That relaxed the cell's atoms again at its volume, to 0.003 eV/Å, and found its force constants by perturbation theory, at 300 eV and Γ. They were interpolated to 4×4×4 wavevectors. The long-ranged forces of the Born charges are left out in this cell, where the filled and empty levels at that k-point, which may be a defect's, lie within 0.5 eV, and the levels there are smeared by 0.05 eV. A mode's diffusivity sums its couplings to the others by the heat flux, and we gave that sum's delta function a Gaussian's standard deviation of 0.37 meV, which is four spacings of the lower half of the modes. The modes have Bose–Einstein statistics, and the structure is frozen at every temperature. Anharmonicity, the long free paths of sound waves, any electrons' heat and a film's interfaces are left out.", "known_error": "It usually reads low, and it failed its check on changes. For about 35 chalcogenide glasses and films at room temperature, it gave a median of about 0.75 of the measured value, and 0.6 to 1.15 for eight in ten. Most bulk selenides read about 0.7, as did Ge₂Sb₂Te₅, the best-measured film, while one laboratory's films and two Te-rich glasses mostly read high. It followed the changes among bulk Ge–Ga–Se glasses, but among like tellurides it did worse than assuming none. Other temperatures are unchecked, and many such glasses soften or crystallise below 600 K.", "at_300_k_w_per_m_k": 0.2, "along_x_y_and_z_at_300_k_w_per_m_k": [0.186, 0.199, 0.215], "by_temperature_w_per_m_k": {"100 K": 0.18, "150 K": 0.192, "200 K": 0.197, "250 K": 0.199, "300 K": 0.2, "400 K": 0.201, "500 K": 0.202, "600 K": 0.202}}, "run_times": ["r²SCAN+rVV10 relaxation, perturbation theory and Allen–Feldman sums in our DFT code (100 atoms): 855 s on 16 vCPUs (AMD EPYC)."]}